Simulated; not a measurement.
{"formula": "Cu3In3Ta2S8", "space_group": "C2", "property": "refractive index and optical absorption", "method": {"name": "r²SCAN by independent particles, moved to HSE06's gap, without excitons, local fields, phonons or spin–orbit coupling", "program": "dft", "known_error": "In our tests on 54 crystals with direct gaps over 1.2 eV, it missed the refractive index measured below the gap by 3% on average, while Abbe numbers were about a quarter too high, and absorption near the edge was often only half the measured."}, "notes": ["The onsets share the error of HSE06's gap. In our tests on nine compounds of Cu with an early transition metal, HSE06 was usually too wide, by 0.3 eV on average, and in two such oxides of Ag it was within 0.25.", "Coordinates of k are in the reciprocal axes of the conventional cell.", "The remaining notes are on the crystal's structure and ground state.", "r²SCAN puts Cu's and Ag's filled d levels too high, so such a compound's gap is typically 0.6 to 1.1 eV too narrow, and can close."], "caution": "The crystal's structure or ground state is in some doubt; see the notes after the results.", "values": {"refractive_index_at_long_wavelengths": 2.57, "electronic_permittivity": 6.59, "refractive_index_at_589_nm": 2.82, "refractive_index_at_589_nm_by_polarisation": {"at 47° from c": 2.75, "at 41° from a": 2.83, "along b": 2.87}, "birefringence_at_long_wavelengths": 0.093, "birefringence_at_589_nm": 0.114, "abbe_number": 6.9, "onset_of_direct_absorption_at_1_per_μm_eV": 2.86, "onset_above_band_gap_eV": 0.18, "onset_of_direct_absorption_at_10_per_μm_eV": 3.07, "direct_absorption_at_589_nm_per_μm": 0, "efficiency_of_an_ideal_solar_cell_0.5_μm_thick_by_direct_absorption_percent": 6.0}, "structure": {"cell": {"a": 19.455, "b": 5.546, "c": 7.604, "beta": 96.46}, "sites": [["Cu", "2a", 0, 0, 0], ["Cu", "4c", 0.124, 0.4968, 0.1747], ["In", "2b", 0, 0.7986, 0.5], ["In", "4c", 0.1872, 0.1371, 0.7357], ["Ta", "4c", 0.1299, -0.0037, 0.1904], ["S", "4c", 0.0373, 0.2306, 0.2476], ["S", "4c", 0.0946, 0.7682, 0.9437], ["S", "4c", 0.1612, 0.7358, 0.4177], ["S", "4c", 0.2154, 0.2492, 0.1205]], "relaxed_in": "r²SCAN", "starting_structure": "a calculated one from the Open Quantum Materials Database"}, "ground_state": {"method": "r²SCAN", "program": "dft", "energy_above_hull_meV_per_atom": 116, "magnetic_order": "none"}, "notes_on_the_results": {"notes": ["Every transition is moved up by 0.58 eV, which makes the least direct gap 2.81 eV, as in HSE06. The band gap in HSE06 is 2.68 eV, and without phonons nothing is absorbed between the two.", "The transition across r²SCAN's least direct gap, at the zone-boundary point k = (0, 0, 0.5), is weak: its Kane energy 2|p|²/m is 0.13 eV, as a mean over polarisations. The first transition at that point whose mean Kane energy is 1 eV or more lies 0.55 eV higher.", "The polarisations' onsets lie close together: their spread, from where one reaches 1 per μm to where all do, is 0.04 eV.", "Up to 10 eV, the mean ε₂, smoothed by 0.1 eV, has a peak of 9.2 at 4.3 eV.", "Sunlight (AM1.5G) offers 4.2 mA/cm² above the band gap of 2.68 eV, of which a film 500 nm thick on a mirror, with no reflection at its front, absorbs 2.7 by direct transitions. With only the radiative loss of a perfect absorber with that gap, a film's efficiency would be 6.0%.", "The remaining notes are on the crystal's structure and ground state.", "The crystal's relaxation moved far from the starting structure."]}, "run_times": {"this_property": ["HSE06 single point with band energies (16 atoms, 30 k-points, bands at 7 k-points): 49 s on 16 vCPUs (AMD EPYC).", "r²SCAN single point with independent-particle optics (16 atoms, 48 k-points, 24-point k-mesh for the optics, 169 bands, k·p interpolation between the k-points): 2.1 min on 4 vCPUs (AMD EPYC).", "r²SCAN single point with independent-particle optics (16 atoms, 48 k-points, 1 k-point for the optics, 39 empty bands): 63 s on 4 vCPUs (AMD EPYC).", "Together these used 26 vCPU-minutes."]}}